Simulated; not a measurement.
{"formula": "ZrTiO4", "space_group": "C2/m", "property": "orbital make-up of the electronic states", "method": {"name": "r²SCAN, with Löwdin's projections of the states", "program": "our DFT code", "known_error": "In our tests on 61 crystals, our DFT code and VASP agreed within 0.05 eV on a centre and 1 point on a share nine times in ten, but another choice of orbitals often changes a share by 10 to 60% of itself, and typically moves a centre by 0.1 eV, or by 0.3 for an early metal's d and 0.7 for a metal's p."}, "notes": ["Our DFT code projects the states on free atoms' orbitals, made orthogonal by Löwdin's method, and our own script averages over energy, so counts and shares are approximate.", "A shell's centre is the mean energy of the middle 80% of its filled states, over all its element's atoms, and its marks are the means around their 10% and 90% points. Its count includes its share of the bonds, so a formally empty shell has one too.", "What a shell has below the lowest energy that is counted, as in the 2s bands of N, O and F, is left out, so its count can be short.", "Energies are from the valence-band top, and states are counted down to −12 eV. A shell may have gaps between its marks, so its centre is a mean and needn't be a level. Weight in a distant band can pull a mark far out, and the centre too.", "The shares of the highest filled and the lowest empty state are means over any states that are degenerate with them. Those within 0.3 eV can differ, since a flatter band nearby can outweigh that state.", "The rest of the states lies in shells that aren't named, such as most elements' outer s, or in no orbital, as between the atoms. Most metals' empty p shells aren't projected on, so their neighbours' counts and shares take in part of that weight.", "The remaining notes are on the crystal's structure and ground state.", "In a wide-gap oxide of Ti, V, Nb, Ta, Mo or W, the gap in r²SCAN is typically 0 to 15% below the measured edge of absorption, by our tests."], "structure": {"cell": {"a": 12.681, "b": 3.86, "c": 6.814, "beta": 106.54}, "sites": [["Zr", "4i", 0.1959, 0, 0.2757], ["Ti", "4i", 0.0961, 0, 0.7012], ["O", "4i", 0.0551, 0, 0.3692], ["O", "4i", 0.1338, 0, 0.9795], ["O", "4i", 0.2554, 0, 0.6459], ["O", "4i", 0.369, 0, 0.3059]], "relaxed_in": "r²SCAN", "starting_structure": "a calculated one from the Alexandria database"}, "values": {"filled_shells": {"Zr 4d": {"electrons_per_atom": 1.7, "centre_eV": -3.18, "lower_mark_eV": -4.4, "upper_mark_eV": -1.2}, "Ti 3d": {"electrons_per_atom": 1.9, "centre_eV": -2.86, "lower_mark_eV": -4.1, "upper_mark_eV": -1.3}, "O 2p": {"electrons_per_atom": 4.9, "centre_eV": -2.16, "lower_mark_eV": -4.1, "upper_mark_eV": -0.5}}, "shares_within_0.3_eV_of_the_valence_band_top_percent": {"O 2p": 94, "Zr 4d": 4, "Ti 3d": 1, "the rest": 1}, "shares_within_0.3_eV_of_the_conduction_band_bottom_percent": {"Ti 3d": 79, "Zr 4d": 11, "O 2p": 8, "the rest": 2}, "shares_of_the_highest_filled_state_percent": {"O 2p": 97, "Zr 4d": 1, "the rest": 1}, "shares_of_the_lowest_empty_state_percent": {"Ti 3d": 76, "Zr 4d": 16, "O 2p": 8, "the rest": 1}}, "ground_state": {"method": "r²SCAN", "program": "our DFT code", "energy_above_hull_meV_per_atom": 72, "magnetic_order": "none"}, "notes_on_the_results": {"notes": ["The remaining notes are on the crystal's structure and ground state.", "Another structure of this formula, one from Alexandria in space group P2/c, lies 67 meV per atom below the crystal."]}, "run_times": {"this_property": ["Our DFT code, r²SCAN single point with density of states (12 atoms, 196 k-points, 2,025-point k-mesh for the density of states): 28 s on 16 vCPUs (AMD EPYC)."]}}